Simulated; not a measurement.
{"formula": "Cs2MoO2F4", "space_group": "Cmc2_1", "property": "relaxed structure and formation energy", "method": {"name": "r²SCAN", "program": "dft", "known_error": "On oxides and halides in our tests, it missed measured formation enthalpies by 0.07 eV per atom and volumes by 1% on average. Its competing phases and elements may have used any of our builds. Put on one zero, their energies agreed within 0.13 meV per atom in nine of ten, but about one magnetic run in fifty ended in another state."}, "notes": ["A learned potential took the relaxation's first steps, and DFT finished it. No distortion of lower symmetry was looked for, except any that an order of spins or orbitals brings, so the crystal may be unstable against one.", "The hull is built from a list of measured and predicted phases of these elements, in the same method. Most of those were relaxed by a learned potential and then loosely by DFT, which in a few left the potential's cell as it was.", "In our tests the cohesive energies of 22 transition metals missed by 0.4 eV per atom on average, and a compound carries its elements' errors in proportion.", "A label such as Cs1 counts that element's sites, in the structure's order.", "The formation energy is relative to bcc Cs, bcc Mo, O₂ molecules and F₂ molecules.", "Our list of phases has no other structure of this formula, so none was compared.", "In a wide-gap oxide of Ti, V, Nb, Ta, Mo or W, the gap in r²SCAN is typically 0 to 15% below the measured edge of absorption, by our tests."], "structure": {"cell": {"a": 6.25, "b": 14.85, "c": 7.375}, "sites": [["Cs", "4a", 0, 0.0487, 0], ["Cs", "4a", 0, 0.2729, 0.4956], ["Mo", "4a", 0, 0.386, 0.9814], ["O", "8b", 0.2144, 0.3821, 0.835], ["F", "4a", 0, 0.2558, 0.0235], ["F", "4a", 0, 0.4873, 0.5218], ["F", "8b", 0.2118, 0.3829, 0.1938]], "relaxed_in": "r²SCAN", "before_relaxation": {"source": "a guess, made by putting other elements into another crystal's structure, and relaxing or resizing it with learned potentials", "space_group": "Cmc2_1", "cell": {"a": 6.235, "b": 14.85, "c": 7.4}, "sites": [["Cs", "4a", 0, 0.0491, 0], ["Cs", "4a", 0, 0.2732, 0.4898], ["Mo", "4a", 0, 0.3877, 0.9773], ["O", "8b", 0.2154, 0.3825, 0.8319], ["F", "4a", 0, 0.2575, 0.0228], ["F", "4a", 0, 0.4852, 0.5141], ["F", "8b", 0.2124, 0.3865, 0.1887]]}}, "values": {"formation_energy_eV_per_atom": -2.807, "energy_above_hull_meV_per_atom": 0, "cohesive_energy_eV_per_atom": 4.61, "band_gap_eV": 4.02, "gap_is_direct": false, "least_direct_gap_eV": 4.03, "density_g_per_cm3": 4.56, "volume_Å3_per_atom": 19.01, "magnetic_order": "none", "dimensions_of_bonding": 3, "is_polar": true, "nearest_neighbours_Å": {"Mo–O": 1.72, "Mo–F": 1.9, "Cs–F": 3.06}, "neighbours": {"Cs1": "7 F at 3.06 to 3.37 Å and 4 O (2 at 3.22 and 2 at 3.28 Å)", "Cs2": "8 F at 3.06 to 3.49 Å and 4 O (2 at 3.14 and 2 at 3.27 Å) [1 more F at 3.90 Å]", "Mo": "2 O at 1.72 Å (102° apart) and 4 F (1 at 1.90, 1 at 1.96 and 2 at 2.05 Å) [MoO₂F₄ octahedron, uneven bonds, angles 80 to 102°]", "O": "1 Mo at 1.72 Å and 4 Cs at 3.14 to 3.28 Å", "F1 and F3": "1 Mo at 1.96 to 2.05 Å and 4 Cs at 3.06 to 3.49 Å", "F2": "1 Mo at 1.90 Å and 3 Cs (2 at 3.17 and 1 at 3.19 Å)"}, "shortest_distances_of_other_pairs_Å": {"Cs–Mo": 3.92, "Cs–Cs": 3.96}, "lowest_mixture_of_other_formulas": [{"formula": "CsMoO2F3", "space_group": "Imma", "share_of_atoms": 0.778, "formation_energy_eV_per_atom": -2.708, "structure_is_from": "the Materials Project"}, {"formula": "CsF", "space_group": "Fm-3m", "share_of_atoms": 0.222, "formation_energy_eV_per_atom": -2.856, "structure_is_from": "the Materials Project"}], "energy_above_that_mixture_meV_per_atom": -66}, "notes_on_the_results": {"notes": ["The relaxed crystal is itself among the listed phases, one built by analogy with a form of Rb₂MoO₂F₄.", "No moments survive from a start with parallel spins.", "The band gap is indirect, from the zone-boundary point k = (0, 0, 0.5) to the zone-boundary point k = (0.5, 0.5, 0). The least direct gap lies at a point near k = (0, 1, 0.41). Here k is in the reciprocal axes of the conventional cell."]}, "run_times": {"relaxation_and_ground_state": ["The learned potential PET-MAD, first guess at the structure, which DFT may not use (18 atoms): 14 s on 4 vCPUs (AMD EPYC).", "r²SCAN single point, 2 runs (18 atoms): 36 s (120 k-points) and 40 s (36 k-points, spin-polarised) on 4 vCPUs (Intel Xeon).", "r²SCAN relaxation (18 atoms, 36 k-points, 6 steps): 15 s on 16 vCPUs (Intel Xeon).", "r²SCAN single point with band energies (18 atoms, 36 k-points, bands at 49 k-points): 16 s on 16 vCPUs (Intel Xeon).", "r²SCAN single point with band energies, 2 runs (18 atoms, 36 k-points): 26 s (bands at 7 k-points) and 40 s (bands at 22 k-points) on 4 vCPUs (Intel Xeon).", "Together these used 19 vCPU-minutes."]}}